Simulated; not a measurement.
{"material": "LuNiSn4", "space_group": "Cmmm (65)", "method": "Plane-wave PAW DFT in our DFT code, on a perfect, fully ordered crystal, which may really be disordered, or stable only at another pressure or temperature. The main method, r²SCAN, relaxed it at 0 K within its space group, and searched its primitive cell for a lower electronic or magnetic state. Its Fermi surface is in r²SCAN, PBEsol, LAK (the meta-GGA of Lebeda, Aschebrock and Kümmel), HSE06 and r²SCAN with spin–orbit coupling, all from that structure and any moments, with no further search. Spin–orbit coupling is left out unless it's named. The interpolated bands were cut into sheets at a row of energies, for a thermal mean at 295 K, and Chambers's formula was summed over the electrons' semiclassical orbits on them, without magnetic breakdown. Except in any section on phonons, the scattering isn't calculated. Every state is assumed to have either the same mean free path λ or the same relaxation time, whose size then cancels from the weak-field Hall coefficient. In r²SCAN, PBEsol, LAK, HSE06 and r²SCAN with spin–orbit coupling the sheets are the program's coarser ones, since the run with the usual ones failed. The Hall tensors for assumed scattering in r²SCAN, PBEsol, LAK, HSE06 and r²SCAN with spin–orbit coupling, at 295 K, and any bands' parts of them, come instead from further runs, in which our own code summed the weak-field limit of Chambers's formula over the sheets' triangles, with no orbits. Those sheets were cut at the usual accuracy.", "definitions": "The Hall tensor R is that of E = (R B) × J, and is negative for electrons. Its mean is a third of its trace. The Hall density is 1/|eR|, from that mean, and counts the carriers only for a single round pocket. ρλ is the resistivity times an equal path, and its mean is that of the mean conductivity. The Hall mobility is the size of the mean R over the mean resistivity, so in an anisotropic metal it mixes directions. It's left out where the anisotropy is extreme, or puts it above the mobility for every choice of axes. The ballistic conductance is per area of the named plane. x lies along a, y in the plane of a and b, and z at right angles to both.", "tests": "Our tests, as shares of a Hall tensor's largest component (or of 0.5e-10 m³/C, if that is more), for assumed scattering: in the main method, finer meshes and sheets moved about 4,000 metals' tensors at 0 K by a median 0.3%, about one in 100 by over 10%, and the worst by 56%. Our own sum over the triangles stands in for the orbits where the usual sheets failed, where ρλ differs over tenfold between directions, or where the tensors at 0 and 295 K lie very far apart. In PBEsol, VASP with BoltzTraP2 repeated 131 cells of up to 8 atoms within a median 2.5% for equal paths and 5% for equal times, though a tenth were over about 20% off, and the worst 73%. The finer settings moved the mean transverse magnetoresistance at 100 T nm by a median 0.3% of itself and up to 20%, where it's over 0.001%. HSE06's k-mesh is twice as coarse as the others', and neither it nor the phonons' meshes were tested.", "lab_check": "Our Hall coefficients missed their lab check, which was fixed beforehand for equal paths. In 15 nonmagnetic compounds at room temperature, two of them silicides and none an aluminide, the main method's differed from the measured ones by a median 59%, with one sign wrong, and 5 of 14 elements' signs were wrong too. For equal times the compounds' differed by 57%, with no sign wrong. With the phonons' own scattering they differed by 39%, with no sign wrong, in the 14 that gave a value. Most of the measurements are of films or were read off figures, and three doubtful ones were left out. Other studies of three of our worst misses, which we looked for only afterwards, differ from those used by up to tenfold and lie nearer to ours, so these figures may overstate our errors up to twofold.", "doubts": ["Some of these results are doubtful; see the notes after them."], "with_the_phonons'_scattering": "Its phonons weren't calculated, so its stability is unchecked too.", "Hall_coefficient_at_295_K_for_assumed_scattering_1e-10_m3_C": {"r²SCAN": {"equal_mean_free_paths": {"field along a": 1.3, "field along b": 0.157, "field along c": 5.49, "mean": 2.32}, "equal_relaxation_times": {"field along a": 9.89, "field along b": -0.276, "field along c": 8.55, "mean": 6.05}}, "PBEsol": {"equal_mean_free_paths": {"field along a": -2.75, "field along b": -0.382, "field along c": 0.584, "mean": -0.848}, "equal_relaxation_times": {"field along a": 7.55, "field along b": -0.358, "field along c": 5.57, "mean": 4.25}}, "LAK": {"equal_mean_free_paths": {"field along a": 4.07, "field along b": 0.486, "field along c": 6.63, "mean": 3.73}, "equal_relaxation_times": {"field along a": 9.68, "field along b": -0.613, "field along c": 8.81, "mean": 5.96}}, "HSE06": {"equal_mean_free_paths": {"field along a": -0.129, "field along b": -0.717, "field along c": 5.24, "mean": 1.46}, "equal_relaxation_times": {"field along a": 8.29, "field along b": -0.695, "field along c": 8.27, "mean": 5.29}}, "r²SCAN with spin–orbit coupling": {"equal_mean_free_paths": {"field along a": 1.41, "field along b": -0.989, "field along c": 7.31, "mean": 2.58}, "equal_relaxation_times": {"field along a": 9.33, "field along b": -1.63, "field along c": 8.45, "mean": 5.38}}}, "its_mean_for_equal_paths": {"sign": "The methods disagree on its sign.", "range_across_methods_1e-10_m3_C": 4.58, "as_percent_of_their_mean_size": 210.0, "equal_times_give_the_opposite_sign_in": ["PBEsol"]}, "from_that_mean": {"r²SCAN": {"sign": "as of holes", "Hall_density_1e22_per_cm3": 2.7, "Hall_density_per_atom": 0.609, "Hall_mobility_for_each_nm_of_path_cm2_V_s": 1.18}, "LAK": {"sign": "as of holes", "Hall_density_1e22_per_cm3": 1.67, "Hall_density_per_atom": 0.379, "Hall_mobility_for_each_nm_of_path_cm2_V_s": 1.86}, "HSE06": {"sign": "as of holes", "Hall_density_1e22_per_cm3": 4.26, "Hall_density_per_atom": 0.964, "Hall_mobility_for_each_nm_of_path_cm2_V_s": 0.75}, "r²SCAN with spin–orbit coupling": {"sign": "as of holes", "Hall_density_1e22_per_cm3": 2.42, "Hall_density_per_atom": 0.547, "Hall_mobility_for_each_nm_of_path_cm2_V_s": 1.21}}, "by_band_in_r²SCAN_for_equal_paths": {"about": "The bands near the Fermi level, upwards in energy, but for those with next to no part. Two that a screw axis sticks together on a face of the zone count as one.", "bands": [{"percent_of_the_conductivity": 0.1, "part_of_the_mean_Hall_coefficient_1e-10_m3_C": 0.069}, {"percent_of_the_conductivity": 2.8, "part_of_the_mean_Hall_coefficient_1e-10_m3_C": 2.04}, {"percent_of_the_conductivity": 31.6, "part_of_the_mean_Hall_coefficient_1e-10_m3_C": 9.18}, {"percent_of_the_conductivity": 42.0, "part_of_the_mean_Hall_coefficient_1e-10_m3_C": -6.96}, {"percent_of_the_conductivity": 23.3, "part_of_the_mean_Hall_coefficient_1e-10_m3_C": -1.78}, {"percent_of_the_conductivity": 0.2, "part_of_the_mean_Hall_coefficient_1e-10_m3_C": -0.229}]}, "magnetoresistance": {"about": "The rise of the resistivity in a field, in % and to no finer than 0.001, for equal paths. It depends only on the field times the path. A mean is over fields and currents along x, y and z. These values have no lab check.", "transverse_mean": {"r²SCAN": {"100 T nm": 6.3, "1000 T nm": 120.0}, "PBEsol": {"100 T nm": 6.2, "1000 T nm": 120.0}, "LAK": {"100 T nm": 6.1, "1000 T nm": 110.0}, "HSE06": {"100 T nm": 6.4, "1000 T nm": 120.0}, "r²SCAN with spin–orbit coupling": {"100 T nm": 5.4, "1000 T nm": 110.0}}, "longitudinal_mean": {"r²SCAN": {"100 T nm": 2.7, "1000 T nm": 29.0}, "PBEsol": {"100 T nm": 2.7, "1000 T nm": 27.0}, "LAK": {"100 T nm": 2.7, "1000 T nm": 28.0}, "HSE06": {"100 T nm": 2.8, "1000 T nm": 30.0}, "r²SCAN with spin–orbit coupling": {"100 T nm": 2.2, "1000 T nm": 26.0}}, "in_r²SCAN_at_100_T_nm": {"field along x": {"current along x": 1.7, "current along y": 8.4, "current along z": 4.0}, "field along y": {"current along x": 5.5, "current along y": 4.3, "current along z": 6.6}, "field along z": {"current along x": 3.5, "current along y": 9.6, "current along z": 2.3}}}, "Fermi_surface": {"r²SCAN": {"rho_lambda_1e-16_ohm_m2": {"along a": 13.3, "along b": 52.3, "along c": 17.2, "mean": 19.7}, "mean_speed_1e5_m_s": 7.54, "ballistic_conductance_1e15_S_m2": {"(001)": 0.415, "(100)": 0.486, "(010)": 0.183, "(110)": 0.482, "(101)": 0.442, "(011)": 0.411, "(111)": 0.44}}, "PBEsol": {"rho_lambda_1e-16_ohm_m2": {"along a": 13.0, "along b": 47.1, "along c": 16.7, "mean": 19.0}, "mean_speed_1e5_m_s": 6.95, "ballistic_conductance_1e15_S_m2": {"(001)": 0.428, "(100)": 0.498, "(010)": 0.202, "(110)": 0.494, "(101)": 0.456, "(011)": 0.425, "(111)": 0.455}}, "LAK": {"rho_lambda_1e-16_ohm_m2": {"along a": 13.7, "along b": 47.6, "along c": 17.8, "mean": 20.0}, "mean_speed_1e5_m_s": 7.71, "ballistic_conductance_1e15_S_m2": {"(001)": 0.408, "(100)": 0.473, "(010)": 0.192, "(110)": 0.47, "(101)": 0.427, "(011)": 0.405, "(111)": 0.425}}, "HSE06": {"rho_lambda_1e-16_ohm_m2": {"along a": 13.3, "along b": 51.9, "along c": 17.0, "mean": 19.5}, "mean_speed_1e5_m_s": 8.77, "ballistic_conductance_1e15_S_m2": {"(001)": 0.42, "(100)": 0.488, "(010)": 0.185, "(110)": 0.485, "(101)": 0.445, "(011)": 0.417, "(111)": 0.443}}, "r²SCAN with spin–orbit coupling": {"rho_lambda_1e-16_ohm_m2": {"along a": 14.3, "along b": 57.4, "along c": 18.5, "mean": 21.2}, "mean_speed_1e5_m_s": 7.29, "ballistic_conductance_1e15_S_m2": {"(001)": 0.387, "(100)": 0.451, "(010)": 0.167, "(110)": 0.447, "(101)": 0.409, "(011)": 0.384, "(111)": 0.407}}}, "at_0_K": {"Hall_coefficient_1e-10_m3_C": {"r²SCAN": {"equal_mean_free_paths": {"field along a": -2.36, "field along b": -1.65, "field along c": 4.2, "mean": 0.064}, "equal_relaxation_times": {"field along a": 9.33, "field along b": -0.513, "field along c": 9.24, "mean": 6.02}}}, "largest_change_of_a_component_with_finer_meshes_and_sheets_in_r²SCAN": {"equal_mean_free_paths": {"1e-10_m3_C": 0.041, "percent_of_the_largest_component": 1.0}, "equal_relaxation_times": {"1e-10_m3_C": 0.009, "percent_of_the_largest_component": 0.1}}}, "copper_calculated_likewise": {"Hall_coefficient_at_295_K_1e-10_m3_C": {"with_the_phonons'_scattering": {"r²SCAN": -0.399, "PBEsol": -0.389, "RPBE": -0.477}, "equal_mean_free_paths": {"r²SCAN": -0.357, "PBEsol": -0.358, "LAK": -0.35, "HSE06": -0.375}, "equal_relaxation_times": {"r²SCAN": -0.452, "PBEsol": -0.453, "LAK": -0.444, "HSE06": -0.472}}, "transverse_magnetoresistance_at_100_T_nm_percent": {"r²SCAN": 0.027, "PBEsol": 0.027, "LAK": 0.027, "HSE06": 0.028}}, "structure_in_r²SCAN": {"conventional_cell": {"lengths_A": [4.3669, 28.2404, 4.3994], "angles_deg": [90.0, 90.0, 90.0]}, "primitive_vectors_A": [[2.1834, -14.1202, 0.0], [2.1834, 14.1202, 0.0], [0.0, 0.0, 4.3994]], "fractional_sites": [["Lu", 0.6927, 0.3073, 0.0], ["Lu", 0.3073, 0.6927, 0.0], ["Ni", 0.9477, 0.0523, 0.5], ["Ni", 0.0523, 0.9477, 0.5], ["Sn", 0.0, 0.0, 0.0], ["Sn", 0.5, 0.5, 0.5], ["Sn", 0.8905, 0.1095, 0.0], ["Sn", 0.1095, 0.8905, 0.0], ["Sn", 0.7855, 0.2145, 0.5], ["Sn", 0.2145, 0.7855, 0.5], ["Sn", 0.6098, 0.3902, 0.5], ["Sn", 0.3902, 0.6098, 0.5]]}, "notes_on_the_results": {"doubts": ["In HSE06 the program warned of a possible lower state, with a gap or unpaired spins, though true metals can get that warning too. None was searched for.", "For a field along at least one axis, the Hall coefficient's sign depends on the scattering.", "In r²SCAN its bands' parts of the mean Hall coefficient for equal paths nearly cancel, so unequal scattering could change even its sign.", "In r²SCAN its ρλ differs 3.9-fold between directions, so a polycrystal's Hall coefficient can lie far from this mean."]}, "run_times": ["r²SCAN relaxation of the crystal, with a search for lower electronic states, in our DFT code (12 atoms): 1,239 s on 32 vCPUs (Intel Xeon).", "r²SCAN Fermi sheets at 295 K, with their orbits in a magnetic field, in our DFT code, in which at least one calculation stopped for want of memory: 459 s on 16 vCPUs (Intel Xeon).", "r²SCAN Fermi sheets at 295 K, with their orbits in a magnetic field, in our DFT code (12 atoms): 282 s on 16 vCPUs (Intel Xeon).", "r²SCAN Fermi sheets at 0 K, with their orbits in a magnetic field, in our DFT code, 2 runs (12 atoms): 164 to 300 s each on 16 vCPUs (AMD EPYC 9755, Intel Xeon).", "PBEsol Fermi sheets at 295 K, with their orbits in a magnetic field, in our DFT code, in which at least one calculation stopped for want of memory: 438 s on 16 vCPUs (Intel Xeon).", "PBEsol Fermi sheets at 295 K, with their orbits in a magnetic field, in our DFT code (12 atoms): 89 s on 16 vCPUs (AMD EPYC).", "LAK Fermi sheets at 295 K, with their orbits in a magnetic field, in our DFT code, in which at least one calculation stopped for want of memory: 835 s on 16 vCPUs (Intel Xeon).", "LAK Fermi sheets at 295 K, with their orbits in a magnetic field, in our DFT code (12 atoms): 266 s on 16 vCPUs (Intel Xeon).", "HSE06 Fermi sheets at 295 K, with their orbits in a magnetic field, in our DFT code, in which at least one calculation stopped for want of memory: 1,446 s on 16 vCPUs (Intel Xeon).", "HSE06 Fermi sheets at 295 K, with their orbits in a magnetic field, in our DFT code (12 atoms): 270 s on 16 vCPUs (AMD EPYC 9755).", "r²SCAN with spin–orbit coupling Fermi sheets at 295 K, with their orbits in a magnetic field, in our DFT code, in which at least one calculation stopped for want of memory: 1,239 s on 16 vCPUs (Intel Xeon).", "r²SCAN with spin–orbit coupling Fermi sheets at 295 K, with their orbits in a magnetic field, in our DFT code (12 atoms): 784 s on 16 vCPUs (Intel Xeon).", "r²SCAN Fermi sheets at 295 K, for the sum over their triangles, in our DFT code (12 atoms): 2,136 s on 16 vCPUs (Intel Xeon).", "PBEsol Fermi sheets at 295 K, for the sum over their triangles, in our DFT code (12 atoms): 878 s on 16 vCPUs (AMD EPYC).", "LAK Fermi sheets at 295 K, for the sum over their triangles, in our DFT code (12 atoms): 1,965 s on 16 vCPUs (Intel Xeon 6975P-C).", "HSE06 Fermi sheets at 295 K, for the sum over their triangles, in our DFT code (12 atoms): 9,470 s on 16 vCPUs (Intel Xeon).", "r²SCAN with spin–orbit coupling Fermi sheets at 295 K, for the sum over their triangles, in our DFT code, in which at least one calculation stopped for want of memory: 280 s on 16 vCPUs (Intel Xeon 6975P-C).", "r²SCAN with spin–orbit coupling Fermi sheets at 295 K, for the sum over their triangles, in our DFT code (12 atoms): 7,199 s on 32 vCPUs (Intel Xeon)."]}